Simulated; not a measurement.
{"material": "Cr(110) on YOF(0001) (rhombohedral oxyfluoride structure)", "family": "metal films on oxides and halides", "design": {"metal": "Cr(110)", "substrate": "YOF(0001)"}, "interface": "Cr(110) on YOF(0001) (rhombohedral oxyfluoride structure)", "metal_structure": "bcc", "model": "A clean film on a clean face, at 0 K. It is strained to a common cell with at least six of its atoms to a layer, and never to a smaller one or a multiple of that, even where the two lattices match, so it usually meets the face at many different sites. The work of adhesion is the work to part them, or twice the metal's surface energy if that is less. The contact angle follows from it by the Young–Dupré equation.", "method": "r²SCAN+rVV10 with PAW at 450 eV, in our DFT code. The learned potential PET-MAD searched for the face's reconstruction and the film's placing, and DFT relaxed the lowest that it found, with the ceramic's lower half held and the film's outer layers rigid. There is no dipole correction. Each material's crystal and surface energy, and an insulator's band edges, were calculated once beforehand, and aren't among this design's timed runs.", "check_against_measurements": {"summary": "The work of adhesion was compared with published wetting, mostly read at second hand (Harding 1970, Ogino 1973, Li 1992, Gladkikh 2015, and others). Nearly all is of liquid drops, whose works were divided by 0.78, the median ratio of the liquids' measured tensions to the calculated surface energies. On 46 pairs, changes were 0.73 J/m² off, against 0.84 for predicting none, but changes of substrate alone were no better than predicting none, and Fe, Co and Ni on silica came out about 1 J/m² too low. So the least change is supported only for a change of metal. A single contact angle, fitted to all pairs, does better, at 0.60. Pairs that reacted in the laboratory were left out, though some are allowed here, such as Ti on MgO. The angle was not scored, and the height and the barrier are unchecked. Three pairs that were found later, on Y₂O₃ and BaTiO₃, were missed by 0.4 to 0.6 J/m², and leave those figures nearly as they are. Only 16 of the listed crystals were compared, so the rest are unchecked, as are films of Sb, Bi and compounds.", "properties": {"work of adhesion": {"bar": "missed, with an error in a change of 0.73 J/m² where at most 0.45 was allowed, and 73% of signs right where 80% were needed", "least_change_taken_as_resolved": "0.8 J/m²"}}, "failed": {"a work of adhesion's change between two substrates": "an error in a change of 0.68 J/m², against a bar of 0.45 and 0.60 for predicting no change"}}, "warnings": ["This method makes chromium far too magnetic, with 2.4 to 2.8 μB inside test films and a lattice constant of 2.945 Å in our DFT code, and 2.7 μB and 2.950 Å for the crystal in VASP, against a measured 0.62 μB and 2.884 Å (as quoted by Harris-Lee et al. 2021, arXiv:2103.02532). Held nonmagnetic, in cells of other strains, its surface energy was a quarter higher, and its work to part about 0.1 J/m² higher on three oxides and 1.0 higher on one nitride. So its values needn't be real chromium's.", "The pair was screened for reactions by a potential with no spin, which can miss this metal's."], "work_of_adhesion_J_per_m2": 0.65, "work_to_part_J_per_m2": 0.65, "work_to_part_before_sides_relax_J_per_m2": 0.95, "work_to_part_by_PET_MAD_J_per_m2": 0.79, "given_back_as_sides_relax_J_per_m2": {"film": 0.06, "ceramic": 0.23}, "contact_angle_degrees": 142, "metal_surface_energy_J_per_m2": 3.13, "ceramic_surface_energy_mean_of_both_faces_J_per_m2": 0.68, "first_layer_above_highest_ceramic_atom_angstrom": 1.84, "first_layer_to_nearest_ceramic_atom": {"Cr–F": {"least_angstrom": 2.18, "mean_angstrom": 2.43, "film_atoms": 16, "film_atoms_near_the_least": 12, "near_means_within_angstrom": 0.35}, "Cr–Y": {"least_angstrom": 3.3, "mean_angstrom": 3.48, "film_atoms": 16, "film_atoms_near_the_least": 14, "near_means_within_angstrom": 0.35}, "Cr–O": {"least_angstrom": 3.77, "mean_angstrom": 3.99, "film_atoms": 16, "film_atoms_near_the_least": 12, "near_means_within_angstrom": 0.35}}, "in_the_top_angstrom_of_a_cell_of_the_bare_face": "1 F", "area_angstrom2": 99.3, "film_principal_strains": [0.0338, -0.0211], "angle_as_laid_between_film_shortest_in_plane_bond_and_face_shortest_repeat_degrees": 8.9, "k_mesh": [3, 3, 1], "electron_barrier_with_HSE06_edges_eV": 2.25, "ceramic_HSE06_gap_on_its_mesh_eV": 6.66, "barrier_range_over_the_middle_atoms_eV": 0.28, "barrier_definition": "The bulk's HSE06 conduction edge, lined up on the electrostatic potential at the slab's middle atoms, less the slab's r²SCAN+rVV10 Fermi level. The range is the span of those atoms' line-ups. That span is between single sites of a thin, relaxed slab, and isn't the mean's error. In 173 test designs the innermost atoms alone moved the mean by at most about 0.25 eV.", "bulk_HSE06_and_r2SCAN_edges_seconds_on_16_CPUs": 13, "crystals": ["YOF is indexed in R-3m, with a = 3.786 Å, c = 18.834 Å, as DFT relaxed it. It started from the Crystallography Open Database's entry 2106385, which PET-MAD relaxed first."], "structure_relaxed_by_PET_MAD": {"cell_angstrom": [[7.572, 6.558, 0.0], [-7.572, 6.558, 0.0], [0.0, 0.0, 30.229]], "elements": ["F", "F", "F", "F", "F", "F", "F", "F", "Y", "Y", "Y", "Y", "Y", "Y", "Y", "Y", "O", "O", "O", "O", "O", "O", "O", "O", "O", "O", "O", "O", "O", "O", "O", "O", "Y", "Y", "Y", "Y", "Y", "Y", "Y", "Y", "F", "F", "F", "F", "F", "F", "F", "F", "F", "F", "F", "F", "F", "F", "F", "F", "Y", "Y", "Y", "Y", "Y", "Y", "Y", "Y", "O", "O", "O", "O", "O", "O", "O", "O", "O", "O", "O", "O", "O", "O", "O", "O", "Y", "Y", "Y", "Y", "Y", "Y", "Y", "Y", "F", "F", "F", "F", "F", "F", "F", "F", "Cr", "Cr", "Cr", "Cr", "Cr", "Cr", "Cr", "Cr", "Cr", "Cr", "Cr", "Cr", "Cr", "Cr", "Cr", "Cr", "Cr", "Cr", "Cr", "Cr", "Cr", "Cr", "Cr", "Cr", "Cr", "Cr", "Cr", "Cr", "Cr", "Cr", "Cr", "Cr", "Cr", "Cr", "Cr", "Cr", "Cr", "Cr", "Cr", "Cr", "Cr", "Cr", "Cr", "Cr", "Cr", "Cr", "Cr", "Cr", "Cr", "Cr", "Cr", "Cr", "Cr", "Cr", "Cr", "Cr", "Cr", "Cr", "Cr", "Cr", "Cr", "Cr", "Cr", "Cr"], "positions_angstrom": [[-3.787, 6.556, 5.5], [-1.894, 9.835, 5.5], [-1.894, 3.278, 5.5], [-0.001, 6.556, 5.5], [1.892, 9.835, 5.5], [-0.001, 13.114, 5.5], [1.892, 3.278, 5.5], [3.785, 6.556, 5.5], [-1.894, 7.649, 6.562], [-0.0, 10.928, 6.562], [-0.0, 4.37, 6.562], [1.892, 7.649, 6.562], [-3.786, 4.37, 6.562], [-5.68, 7.649, 6.562], [3.786, 4.37, 6.562], [5.678, 7.649, 6.562], [-0.001, 8.742, 7.126], [-5.68, 5.464, 7.126], [1.892, 5.464, 7.126], [3.785, 8.742, 7.126], [-1.894, 5.464, 7.126], [-3.787, 8.742, 7.126], [5.678, 5.464, 7.126], [-0.001, 2.185, 7.126], [-1.893, 7.65, 8.813], [-0.0, 10.928, 8.813], [-0.0, 4.371, 8.813], [1.893, 7.65, 8.813], [-3.786, 4.371, 8.813], [-5.679, 7.65, 8.813], [3.786, 4.371, 8.813], [5.679, 7.65, 8.813], [-0.0, 8.743, 9.375], [-5.679, 5.464, 9.375], [1.893, 5.464, 9.375], [3.786, 8.743, 9.375], [-1.893, 5.464, 9.375], [-3.786, 8.743, 9.375], [5.679, 5.464, 9.375], [-0.0, 2.185, 9.375], [-3.786, 6.558, 10.426], [-1.893, 9.836, 10.426], [-1.893, 3.279, 10.426], [-0.0, 6.558, 10.426], [1.893, 9.836, 10.426], [0.0, 0.0, 10.426], [1.893, 3.279, 10.426], [3.786, 6.558, 10.426], [0.007, 8.738, 11.848], [-5.681, 5.462, 11.834], [1.891, 5.462, 11.834], [3.774, 8.748, 11.854], [-1.89, 5.46, 11.842], [-3.798, 8.748, 11.854], [5.682, 5.46, 11.842], [0.007, 2.181, 11.848], [-3.788, 6.566, 12.839], [-1.89, 9.839, 12.837], [-1.89, 3.281, 12.837], [-0.016, 6.543, 12.836], [1.898, 9.829, 12.838], [-0.016, 13.101, 12.836], [1.898, 3.272, 12.838], [3.784, 6.566, 12.839], [-1.901, 7.65, 13.424], [0.021, 10.921, 13.436], [0.021, 4.363, 13.436], [1.875, 7.612, 13.456], [-3.791, 4.403, 13.431], [-5.697, 7.612, 13.456], [3.781, 4.403, 13.431], [5.671, 7.65, 13.424], [-3.76, 6.606, 15.235], [-1.895, 9.84, 15.117], [-1.895, 3.283, 15.117], [-0.073, 6.532, 15.192], [1.942, 9.785, 15.148], [-0.073, 13.09, 15.192], [1.942, 3.228, 15.148], [3.812, 6.606, 15.235], [-1.887, 7.699, 15.688], [0.012, 10.892, 15.681], [0.012, 4.334, 15.681], [1.844, 7.616, 15.683], [-3.807, 4.387, 15.66], [-5.728, 7.616, 15.683], [3.765, 4.387, 15.66], [5.685, 7.699, 15.688], [0.087, 8.774, 16.691], [-5.754, 5.421, 16.677], [1.818, 5.421, 16.677], [4.057, 9.032, 17.062], [-2.046, 5.119, 17.059], [-3.515, 9.032, 17.062], [5.526, 5.119, 17.059], [0.087, 2.217, 16.691], [-0.463, 13.319, 18.977], [6.281, 10.759, 18.884], [3.301, 9.953, 18.89], [2.499, 13.975, 19.024], [1.607, 18.017, 18.739], [5.246, 14.774, 18.897], [-3.199, 12.511, 18.836], [0.438, 9.242, 18.752], [-1.291, 10.759, 18.884], [-2.326, 14.774, 18.897], [2.499, 7.418, 19.024], [1.607, 11.459, 18.739], [0.438, 15.799, 18.752], [4.373, 12.511, 18.836], [3.301, 16.511, 18.89], [7.109, 13.319, 18.977], [0.078, 11.17, 20.697], [-0.865, 15.306, 20.724], [-3.695, 14.453, 20.74], [2.908, 11.966, 20.715], [1.957, 16.105, 20.708], [5.728, 12.808, 20.724], [4.802, 16.925, 20.696], [8.583, 13.634, 20.7], [-1.844, 12.808, 20.724], [4.802, 10.367, 20.696], [1.957, 9.547, 20.708], [1.011, 13.634, 20.7], [0.078, 17.727, 20.697], [3.877, 14.453, 20.74], [2.908, 18.523, 20.715], [6.707, 15.306, 20.724], [-0.406, 13.224, 22.647], [6.22, 10.765, 22.647], [3.38, 9.945, 22.647], [2.434, 14.044, 22.647], [1.487, 18.142, 22.647], [5.273, 14.863, 22.647], [-3.245, 12.404, 22.647], [0.541, 9.125, 22.647], [-1.352, 10.765, 22.647], [-2.299, 14.863, 22.647], [2.434, 7.486, 22.647], [1.487, 11.584, 22.647], [0.54, 15.683, 22.647], [4.326, 12.404, 22.647], [3.38, 16.503, 22.647], [7.166, 13.224, 22.647], [0.067, 11.175, 24.729], [-0.879, 15.273, 24.729], [-3.719, 14.453, 24.729], [2.907, 11.994, 24.729], [1.96, 16.093, 24.729], [5.746, 12.814, 24.729], [4.8, 16.912, 24.729], [8.586, 13.634, 24.729], [-1.826, 12.814, 24.73], [4.8, 10.355, 24.73], [1.96, 9.535, 24.73], [1.014, 13.634, 24.73], [0.067, 17.732, 24.73], [3.853, 14.453, 24.73], [2.907, 18.552, 24.73], [6.693, 15.273, 24.73]]}, "structure_relaxed_by_DFT": {"cell_angstrom": [[7.572, 6.558, 0.0], [-7.572, 6.558, 0.0], [0.0, 0.0, 30.229]], "elements": ["F", "F", "F", "F", "F", "F", "F", "F", "Y", "Y", "Y", "Y", "Y", "Y", "Y", "Y", "O", "O", "O", "O", "O", "O", "O", "O", "O", "O", "O", "O", "O", "O", "O", "O", "Y", "Y", "Y", "Y", "Y", "Y", "Y", "Y", "F", "F", "F", "F", "F", "F", "F", "F", "F", "F", "F", "F", "F", "F", "F", "F", "Y", "Y", "Y", "Y", "Y", "Y", "Y", "Y", "O", "O", "O", "O", "O", "O", "O", "O", "O", "O", "O", "O", "O", "O", "O", "O", "Y", "Y", "Y", "Y", "Y", "Y", "Y", "Y", "F", "F", "F", "F", "F", "F", "F", "F", "Cr", "Cr", "Cr", "Cr", "Cr", "Cr", "Cr", "Cr", "Cr", "Cr", "Cr", "Cr", "Cr", "Cr", "Cr", "Cr", "Cr", "Cr", "Cr", "Cr", "Cr", "Cr", "Cr", "Cr", "Cr", "Cr", "Cr", "Cr", "Cr", "Cr", "Cr", "Cr", "Cr", "Cr", "Cr", "Cr", "Cr", "Cr", "Cr", "Cr", "Cr", "Cr", "Cr", "Cr", "Cr", "Cr", "Cr", "Cr", "Cr", "Cr", "Cr", "Cr", "Cr", "Cr", "Cr", "Cr", "Cr", "Cr", "Cr", "Cr", "Cr", "Cr", "Cr", "Cr"], "positions_angstrom": [[-3.787, 6.556, 5.5], [-1.894, 9.835, 5.5], [-1.894, 3.278, 5.5], [-0.001, 6.556, 5.5], [1.892, 9.835, 5.5], [-0.001, 13.114, 5.5], [1.892, 3.278, 5.5], [3.785, 6.556, 5.5], [-1.894, 7.649, 6.562], [-0.0, 10.928, 6.562], [-0.0, 4.37, 6.562], [1.892, 7.649, 6.562], [-3.786, 4.37, 6.562], [-5.68, 7.649, 6.562], [3.786, 4.37, 6.562], [5.678, 7.649, 6.562], [-0.001, 8.742, 7.126], [-5.68, 5.464, 7.126], [1.892, 5.464, 7.126], [3.785, 8.742, 7.126], [-1.894, 5.464, 7.126], [-3.787, 8.742, 7.126], [5.678, 5.464, 7.126], [-0.001, 2.185, 7.126], [-1.893, 7.65, 8.813], [-0.0, 10.928, 8.813], [-0.0, 4.371, 8.813], [1.893, 7.65, 8.813], [-3.786, 4.371, 8.813], [-5.679, 7.65, 8.813], [3.786, 4.371, 8.813], [5.679, 7.65, 8.813], [-0.0, 8.743, 9.375], [-5.679, 5.464, 9.375], [1.893, 5.464, 9.375], [3.786, 8.743, 9.375], [-1.893, 5.464, 9.375], [-3.786, 8.743, 9.375], [5.679, 5.464, 9.375], [-0.0, 2.185, 9.375], [-3.786, 6.558, 10.426], [-1.893, 9.836, 10.426], [-1.893, 3.279, 10.426], [0.0, 6.558, 10.426], [1.893, 9.836, 10.426], [0.0, 0.0, 10.426], [1.893, 3.279, 10.426], [3.786, 6.558, 10.426], [0.01, 8.736, 11.786], [-5.681, 5.456, 11.777], [1.891, 5.456, 11.777], [3.775, 8.743, 11.796], [-1.886, 5.458, 11.788], [-3.797, 8.743, 11.796], [5.686, 5.458, 11.788], [0.01, 2.178, 11.786], [-3.788, 6.567, 12.832], [-1.886, 9.833, 12.808], [-1.886, 3.276, 12.808], [-0.012, 6.542, 12.826], [1.904, 9.811, 12.828], [-0.012, 13.099, 12.826], [1.904, 3.254, 12.828], [3.784, 6.567, 12.832], [-1.894, 7.653, 13.37], [0.029, 10.912, 13.384], [0.029, 4.354, 13.384], [1.873, 7.602, 13.405], [-3.789, 4.398, 13.375], [-5.699, 7.602, 13.405], [3.783, 4.398, 13.375], [5.678, 7.653, 13.37], [-3.751, 6.609, 15.148], [-1.895, 9.838, 15.032], [-1.895, 3.281, 15.032], [-0.083, 6.524, 15.122], [1.959, 9.763, 15.081], [-0.083, 13.082, 15.122], [1.959, 3.206, 15.081], [3.821, 6.609, 15.148], [-1.886, 7.696, 15.669], [0.007, 10.887, 15.634], [0.007, 4.329, 15.634], [1.85, 7.598, 15.686], [-3.797, 4.383, 15.62], [-5.722, 7.598, 15.686], [3.775, 4.383, 15.62], [5.686, 7.696, 15.669], [0.063, 8.777, 16.584], [-5.74, 5.392, 16.538], [1.832, 5.392, 16.538], [4.11, 9.065, 16.996], [-2.045, 5.156, 16.954], [-3.462, 9.065, 16.996], [5.527, 5.156, 16.954], [0.063, 2.22, 16.584], [-0.421, 13.269, 18.928], [6.226, 10.812, 18.838], [3.349, 9.965, 18.851], [2.421, 14.07, 18.968], [1.551, 18.2, 18.673], [5.242, 14.88, 18.883], [-3.228, 12.492, 18.817], [0.486, 9.157, 18.699], [-1.346, 10.812, 18.838], [-2.33, 14.88, 18.883], [2.421, 7.512, 18.968], [1.551, 11.643, 18.673], [0.486, 15.715, 18.699], [4.344, 12.492, 18.817], [3.349, 16.522, 18.851], [7.151, 13.269, 18.928], [0.074, 11.196, 20.898], [-0.883, 15.336, 20.913], [-3.724, 14.483, 20.952], [2.902, 12.006, 20.917], [1.942, 16.15, 20.909], [5.738, 12.856, 20.939], [4.791, 16.953, 20.92], [8.576, 13.667, 20.929], [-1.834, 12.856, 20.939], [4.791, 10.396, 20.92], [1.942, 9.592, 20.909], [1.004, 13.667, 20.929], [0.074, 17.753, 20.898], [3.848, 14.483, 20.952], [2.902, 18.563, 20.917], [6.689, 15.336, 20.913], [-0.412, 13.26, 23.009], [6.214, 10.801, 23.009], [3.374, 9.981, 23.009], [2.428, 14.08, 23.009], [1.482, 18.178, 23.009], [5.268, 14.899, 23.009], [-3.251, 12.44, 23.009], [0.535, 9.161, 23.009], [-1.358, 10.801, 23.009], [-2.305, 14.899, 23.009], [2.428, 7.522, 23.009], [1.481, 11.62, 23.009], [0.535, 15.719, 23.009], [4.321, 12.44, 23.009], [3.374, 16.539, 23.009], [7.16, 13.26, 23.009], [0.062, 11.211, 25.091], [-0.885, 15.309, 25.091], [-3.724, 14.489, 25.091], [2.901, 12.03, 25.091], [1.955, 16.129, 25.091], [5.741, 12.85, 25.091], [4.794, 16.948, 25.091], [8.58, 13.67, 25.091], [-1.831, 12.85, 25.091], [4.794, 10.391, 25.091], [1.955, 9.571, 25.091], [1.008, 13.67, 25.091], [0.062, 17.768, 25.091], [3.848, 14.489, 25.091], [2.901, 18.588, 25.091], [6.687, 15.309, 25.091]]}, "notes_on_the_results": {"warnings": ["The ceramic's top, from which the height is taken, is at its highest F, and 0.29 Å above the bare face's. Of the atoms in its outer 1 Å, 4 of 8 F have risen by 0.25 to 0.29 Å and 4 of 8 F have sunk by 0.12 to 0.17 Å."]}, "run_times": ["search of a film's placings with PET-MAD (160 atoms): 145 s on 16 vCPUs (AMD EPYC).", "r²SCAN+rVV10 relaxation of a slab in our DFT code (160 atoms): 1,601 s on 60 vCPUs (AMD EPYC).", "r²SCAN+rVV10 relaxation of a slab in our DFT code, 5 runs (64 to 96 atoms): 44 to 300 s each on 16 vCPUs (AMD EPYC).", "r²SCAN+rVV10 levels of a slab in our DFT code (160 atoms): 232 s on 60 vCPUs (AMD EPYC)."]}